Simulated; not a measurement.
{"formula": "In4Ti3Br12", "space_group": "Cm", "property": "a calculation that gave no result", "of": {"calculation": "the electrons' response", "settings": {"functional": "hse06"}}, "method": {"name": "the electrons' response in HSE06, for the crystal as relaxed in r²SCAN+U+rVV10 (U = 1.4 eV on Ti)", "program": "dft"}, "notes": ["The remaining notes are on the crystal's structure and ground state.", "In our tests on five chlorides and bromides, the gap in r²SCAN with a U was up to 1.5 eV too narrow.", "r²SCAN+U+rVV10 can choose the wrong magnetic order, or give one to a crystal that really has none.", "With a U, an order of the d orbitals can distort a crystal far more than it really does."], "caution": "The crystal's structure or ground state is in some doubt; see the notes after the results.", "structure": {"cell": {"a": 12.755, "b": 7.373, "c": 13.015, "beta": 107.67}, "sites": [["In", "2a", 0, 0, 0], ["In", "2a", 0.1678, 0, 0.592], ["In", "2a", 0.3661, 0, 0.2168], ["In", "2a", 0.5978, 0, 0.8242], ["Ti", "2a", 0.6683, 0, 0.1543], ["Ti", "2a", 0.7545, 0, 0.4025], ["Ti", "2a", 0.8483, 0, 0.6638], ["Br", "2a", 0.0516, 0, 0.7786], ["Br", "2a", 0.4691, 0, 0.0314], ["Br", "2a", 0.6409, 0, 0.5419], ["Br", "2a", 0.8754, 0, 0.2713], ["Br", "4b", 0.128, 0.2511, 0.2809], ["Br", "4b", 0.2121, 0.2516, 0.0292], ["Br", "4b", 0.3056, 0.252, 0.7807], ["Br", "4b", 0.3851, 0.2557, 0.5334]], "relaxed_in": "r²SCAN+U+rVV10 (U = 1.4 eV on Ti)", "starting_structure": "a calculated one from the Materials Cloud three-dimensional crystals database, as copied in the data set Massive Atomic Diversity"}, "ground_state": {"method": "r²SCAN+U+rVV10", "program": "dft", "energy_above_hull_meV_per_atom": 3, "magnetic_order": "antiferromagnetic", "kind_of_order_is_decided_in_this_method": false}, "notes_on_the_results": {"notes": ["The electrons, or their response, did not reach self-consistency.", "The remaining notes are on the crystal's structure and ground state.", "The crystal's relaxation began in space group R-3m with 19 atoms in the primitive cell, and didn't keep that symmetry.", "The magnetic order is undecided, since the lowest states are too close to rank with confidence.", "The gap depends on the order: in r²SCAN+U+rVV10 and on the same k-points, another state, with a net moment of 2.0 μB per formula unit, has a gap that is 0.12 eV narrower."]}, "run_times": {"this_calculation": ["HSE06 single point (38 atoms, 12 k-points, spin-polarised): 2.0 h on 16 vCPUs (AMD EPYC).", "HSE06 DFPT permittivity and Born charges with their ground state, stopped by an error, 2 runs (38 atoms, 12 k-points, spin-polarised): 5.2 to 5.6 h each on 32 vCPUs (AMD EPYC).", "Together these used 375 vCPU-hours."]}}